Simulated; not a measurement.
{"formula": "Y2Co17", "space_group": "R-3m", "property": "plasma frequency and Fermi velocity", "method": {"name": "r²SCAN", "program": "The DFT code and BoltzTraP2 26.3.1", "known_error": "In our tests on 28 metals, its plasma frequencies missed the measured ones by 13% in the median and were mostly too high, most of all in the magnets Fe and FeSn, at 1.7 and 2.6 times the measured."}, "notes": ["BoltzTraP2 interpolated the bands from 2128 irreducible k-points. The sums over the Fermi surface are at 300 K, without spin–orbit coupling. The plasma frequency is Drude's, unscreened. All electrons are taken to have one mean free path λ, which isn't calculated. Correlations that make electrons heavier are left out.", "These are the figures of the magnetic order that is given, and can change much with that order.", "The remaining notes are on the crystal's structure and ground state.", "r²SCAN can give a metal moments that are too large, or that the real one lacks, and can choose the wrong order."], "structure": {"cell": {"a": 8.266, "c": 12.099}, "sites": [["Y", "6c", 0, 0, 0.3437], ["Co", "6c", 0, 0, 0.0943], ["Co", "9d", 0.5, 0, 0.5], ["Co", "18f", 0.2904, 0, 0], ["Co", "18h", 0.1653, 0.8347, 0.1774]], "relaxed_in": "r²SCAN", "starting_structure": "a calculated one from the Materials Project"}, "values": {"plasma_frequency_eV": 3.71, "rms_fermi_velocity_1e5_m_per_s": 2.69, "resistivity_times_mean_free_path_1e-16_ohm_m2": 15.5, "lowest_plasma_frequency_eV": 3.61, "highest_plasma_frequency_eV": 3.9, "resistivity_times_mean_free_path_along_best_axis_1e-16_ohm_m2": 14.3, "resistivity_times_mean_free_path_along_worst_axis_1e-16_ohm_m2": 16.2, "spin_polarisation_of_current_percent": 82}, "ground_state": {"method": "r²SCAN", "program": "dft", "energy_above_hull_meV_per_atom": 0, "magnetic_order": "ferromagnetic"}, "notes_on_the_results": {"notes": ["The plasma frequency is 3.61 eV in the ab plane and 3.90 along c, with a root mean square of 3.71.", "The resistivity times λ is 16.2 × 10⁻¹⁶ Ω m² in the ab plane and 14.3 along c, with a harmonic mean of 15.5.", "The mean plasma frequency is 3.54 eV for the majority spin and 1.12 eV for the minority spin, which add in squares. In these sums the two spins have 0.15 and 0.77 states per eV and atom, with root-mean-square velocities of 6.37 and 0.88 × 10⁵ m/s. With one relaxation time, the current's spin polarisation is 82%, in favour of the majority spin."]}, "run_times": {"this_property": ["r²SCAN single point with band energies, 25 runs (19 atoms, 400 k-points, spin-polarised): from 35 s (bands at 50 k-points) to 76 s (bands at 212 k-points) on 16 vCPUs (AMD EPYC), summing to 25 min.", "BoltzTraP2, band interpolation and Boltzmann transport, 5 runs (19 atoms, 25 bands): from 11 s (50 irreducible k-points) to 45 s (2,128 irreducible k-points) on 4 vCPUs (AMD EPYC), summing to 1.9 min.", "Together these used 6.7 vCPU-hours."]}}